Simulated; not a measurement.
{"formula": "C6H6CuIN2O", "space_group": "P2_1/c", "property": "relaxed structure and formation energy", "method": {"name": "r²SCAN+rVV10", "program": "dft", "known_error": "On molecular and organic crystals with hydrogen in our tests, none with a Hubbard U, it put 14 formation energies 0.1 eV per atom below their measured enthalpies, and made volumes 5% too small, on average. Its competing phases and elements may have used any of our builds. Put on one zero, their energies agreed within 0.13 meV per atom in nine of ten, but about one magnetic run in fifty ended in another state."}, "notes": ["The values with spin–orbit coupling rest on a further run, with no atom moved. All the others leave it out.", "The hull is built from a list of measured and predicted phases of these elements, in the same method. Most of those were relaxed by a learned potential and then loosely by DFT, which in a few left the potential's cell as it was.", "In our tests the cohesive energies of 22 transition metals missed by 0.4 eV per atom on average, and a compound carries its elements' errors in proportion.", "The formation energy leaves out zero-point energy, which matters with so much hydrogen, and in our tests those of compounds rich in N–H bonds lay 0.06 to 0.19 eV per atom below their measured enthalpies.", "An organic compound can lie far above the hull and still keep, since its bonds change only over high barriers.", "The groups are judged by their atoms' distances, and leave out bonds to metals.", "A label such as C1 counts that element's sites, in the structure's order.", "The formation energy is relative to fcc Cu, graphite, O₂ molecules, N₂ molecules, H₂ molecules and solid I₂.", "Another structure of this formula may hold other molecules, as an isomer does, and then isn't a form of the same compound.", "r²SCAN binds monovalent Cu in halides too weakly against divalent Cu and the metal, by 0.3 to 0.5 eV for each Cu atom in our tests against measurement. So it makes the real CuCl, CuBr and CuI unstable, and halides with less Cu too stable.", "r²SCAN+rVV10 puts Cu's and Ag's filled d levels too high, so such a compound's gap is typically 0.6 to 1.1 eV too narrow, and can close."], "values": {"formation_energy_eV_per_atom": -0.193, "energy_above_hull_meV_per_atom": 186, "cohesive_energy_eV_per_atom": 4.8, "band_gap_eV": 1.45, "gap_is_direct": true, "least_direct_gap_eV": 1.45, "density_g_per_cm3": 2.52, "volume_Å3_per_atom": 12.12, "magnetic_order": "none", "formation_energy_with_spin_orbit_eV_per_atom": -0.191, "band_gap_with_spin_orbit_eV": 1.41, "least_direct_gap_with_spin_orbit_eV": 1.41, "covalent_groups_of_non_metals_per_formula_unit": {"C6H6N2O": 1}, "dimensions_of_bonding": 1, "is_polar": false, "nearest_neighbours_Å": {"N–H": 1.01, "C–H": 1.08, "C–O": 1.24, "C–N": 1.34, "C–C": 1.38, "Cu–N": 2.01, "Cu–I": 2.6}, "neighbours": {"Cu": "1 N at 2.01 Å, 3 I (2 at 2.60 and 1 at 2.69 Å) and 2 Cu at 2.68 Å [CuNI₃ tetrahedron, angles 98 to 120°]", "C1 and C3": "1 H at 1.08 Å, 1 N at 1.34 Å and 1 C at 1.38 to 1.39 Å (N–C–C 123°)", "C2 and C5": "1 H at 1.08 Å and 2 C at 1.38 to 1.39 Å (C–C–C 119°)", "C4": "3 C (2 at 1.39 and 1 at 1.50 Å)", "C6": "1 O at 1.24 Å, 1 N at 1.34 Å and 1 C at 1.50 Å", "O": "1 C at 1.24 Å", "N1": "2 C at 1.34 Å (118° apart) and 1 Cu at 2.01 Å", "N2": "2 H at 1.01 and 1.03 Å (118° apart) and 1 C at 1.34 Å", "H1, H2, H3 and H6": "1 C at 1.08 Å", "H4": "1 N at 1.01 Å, facing 1 I at 2.80 Å (N–H···I 164°)", "H5": "1 N at 1.03 Å, facing 1 O at 1.81 Å (N–H···O 177°)", "I": "3 Cu (2 at 2.60 and 1 at 2.69 Å)"}, "shortest_distances_of_other_pairs_Å": {"Cu–C": 2.9}, "lowest_mixture_of_other_formulas": [{"formula": "NH4I", "space_group": "P4/nmm", "share_of_atoms": 0.353, "formation_energy_eV_per_atom": -0.499, "structure_is_from": "the Materials Project"}, {"formula": "C", "share_of_atoms": 0.331}, {"formula": "NH4HCO3", "space_group": "Pccn", "share_of_atoms": 0.147, "formation_energy_eV_per_atom": -0.965, "structure_is_from": "the Materials Project"}, {"formula": "NH4CH2O2N", "space_group": "Ibam", "share_of_atoms": 0.081, "formation_energy_eV_per_atom": -0.731, "structure_is_from": "the Materials Project"}, {"formula": "Cu", "share_of_atoms": 0.059}, {"formula": "N2", "space_group": "P4_2/mnm", "share_of_atoms": 0.029, "formation_energy_eV_per_atom": -0.047, "structure_is_from": "the Materials Project"}], "energy_above_that_mixture_meV_per_atom": 186}, "measured": ["Measured at 173 K: a = 13.495 Å, b = 4.106 Å, c = 16.727 Å and β = 109.63° (Chemical Communications, 2000; COD 7110882). The relaxed volume is 5.6% smaller. In the measured cell, the relaxed fractional coordinates put every atom but H within 0.15 Å of its measured place, and every H within 0.54 Å. A measured place of H is often rough, above all where it was found with X-rays, which hardly see H and put it too near the atom that it is bonded to. One C atom's nearest O in the measured crystal lies at 1.20 Å, and in the relaxed one those two lie 1.24 Å apart. Either the calculation or the measurement may be at fault, since published coordinates are often much less sure than the cell.", "Measured: volume 12.84 Å³/atom (173 K, diffraction).", "Measured: volume 11.90 Å³/atom (173 K, diffraction)."], "structure": {"cell": {"a": 13.383, "b": 3.98, "c": 16.31, "beta": 108.42}, "sites": [["Cu", "4e", 0.0683, 0.0362, 0.2536], ["C", "4e", 0.1495, 0.214, 0.6203], ["C", "4e", 0.2202, 0.1307, 0.5775], ["C", "4e", 0.2786, 0.0192, 0.2285], ["C", "4e", 0.325, 0.2286, 0.6124], ["C", "4e", 0.3547, 0.097, 0.1904], ["C", "4e", 0.4052, 0.1389, 0.5696], ["O", "4e", 0.4981, 0.0921, 0.6136], ["N", "4e", 0.177, 0.1098, 0.1942], ["N", "4e", 0.3695, 0.1077, 0.4836], ["H", "4e", 0.0676, 0.1384, 0.5952], ["H", "4e", 0.193, -0.0171, 0.5189], ["H", "4e", 0.2987, 0.6228, 0.7883], ["H", "4e", 0.2952, 0.3237, 0.95], ["H", "4e", 0.419, 0.0419, 0.4492], ["H", "4e", 0.4355, 0.0196, 0.2211], ["I", "4e", 0.1146, 0.5507, 0.3658]], "relaxed_in": "r²SCAN+rVV10", "before_relaxation": {"source": "a measured one from the Crystallography Open Database", "space_group": "P2_1/c", "cell": {"a": 13.495, "b": 4.106, "c": 16.727, "beta": 109.63}, "sites": [["Cu", "4e", 0.076, 0.0605, 0.2536], ["C", "4e", 0.1517, 0.2145, 0.6174], ["C", "4e", 0.2207, 0.1354, 0.5748], ["C", "4e", 0.2836, 0.044, 0.2257], ["C", "4e", 0.3254, 0.2208, 0.6102], ["C", "4e", 0.3577, 0.1163, 0.1876], ["C", "4e", 0.4048, 0.1311, 0.5679], ["O", "4e", 0.4945, 0.067, 0.6088], ["N", "4e", 0.1817, 0.1281, 0.1921], ["N", "4e", 0.3693, 0.138, 0.4831], ["H", "4e", 0.0814, 0.1557, 0.5931], ["H", "4e", 0.1967, 0.0264, 0.5231], ["H", "4e", 0.3055, 0.568, 0.7771], ["H", "4e", 0.3056, 0.1985, 0.9517], ["H", "4e", 0.4001, 0.068, 0.4386], ["H", "4e", 0.4277, 0.0568, 0.2133], ["I", "4e", 0.1153, 0.5756, 0.3603]]}}, "notes_on_the_results": {"notes": ["DFT reaches this structure both by itself and after a learned potential has taken the relaxation's first steps. No distortion of lower symmetry was looked for, except any that an order of spins or orbitals brings, so the crystal may be unstable against one.", "Its volume ends 6% smaller than in the measured structure from which it began. The calculation leaves out thermal and zero-point expansion.", "Through its 1 N and 3 I, Cu shares edges with 2 Cu, and corners with 2 Cu (Cu–I–Cu 98°). That count leaves out C and O.", "The strongest bonds, judged by their lengths, form chains, and the shortest contact between those is O–H at 1.81 Å. Between atoms other than H it is O–N at 2.84 Å.", "Another structure of this formula, a measured one (COD 7110881) in space group P2_1/c too but with its atoms arranged differently, lies 130 meV per atom above the crystal.", "No moments survive from a start with parallel spins.", "The band gap is direct, at the zone-boundary point k = (0.5, 0, 0). The conduction bands are as low at the zone-boundary point k = (0, 0.5, 0), to within 0.01 eV. Here k is in the reciprocal axes of the conventional cell."]}, "run_times": {"relaxation_and_ground_state": ["The learned potential PET-MAD, first guess at the structure, which DFT may not use (68 atoms): 49 s on 4 vCPUs (AMD EPYC).", "r²SCAN+rVV10 single point, 3 runs (68 atoms): from 6 s (15 k-points) to 22 s (18 k-points, spin-polarised) on 16 vCPUs (AMD EPYC), summing to 44 s.", "r²SCAN+rVV10 relaxation, 5 runs (68 atoms): from 21 s (15 k-points, 5 steps) to 3.0 min (18 k-points, 15 steps) on 16 vCPUs, summing to 5.2 min.", "r²SCAN+rVV10 single point with band energies, 2 runs (68 atoms, 18 k-points): 20 s (bands at 22 k-points) and 31 s (bands at 40 k-points) on 16 vCPUs.", "r²SCAN+rVV10+SOC single point with band energies (68 atoms, 15 k-points, bands at 10 k-points): 31 s on 16 vCPUs (AMD EPYC).", "Together these used 2.0 vCPU-hours."]}}